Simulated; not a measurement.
{"film": "amorphous In–Ga–Zn oxide (In:Ga:Zn = 3:1:1)", "defect": "an oxygen vacancy", "method": "Plane-wave PAW DFT in VASP 6.6.1, with the potentials In_d, Ga_d_GW, Zn, O and H, at 450 eV, in a periodic amorphous cell of about 72 metal atoms, made self-consistent at the one k-point (¼, ¼, ¼). Each run begins with a rough one in PBEsol, which in a charged cell gives a BRMIX warning, as it starts from neutral atoms. Every run is a single point at a structure that r²SCAN relaxed in our DFT code, in a cell that a learned potential had quenched. A defect's structure is a minimum from a search about one site. It needn't be the lowest there, nor its charge the stable one. The cell has one defect for about 100 O, and a uniform background cancels any charge. Its O are matched to the perfect film's by the least movement, which also names any vacant site, and a distance from the defect is from the nearest of that site and its H. The O K edge is the absorption of X-rays by one O's 1s electron, in the dipole approximation, as the mean of three polarisations. The cell is made self-consistent, without spin, with a whole 1s electron or half of one taken from that O and from the cell, in the meta-GGA r²SCAN or LAK. With that density held, the empty levels are found at four special k-points. A line's energy is its level, plus the cost in total energy of the whole hole in the same functional, plus one constant for each method, which puts crystalline ZnO's highest peak at 537.6 eV, the median of seven published spectra, which span 1.1 eV. Lines are Gaussians, 1 eV wide at half height, and there are no vibrations or excitations of a second electron. Everything is for 528 to 548 eV. The edge is where the cross-section first reaches 0.25 Mb, the mean energy is weighted by it, and a peak is a maximum that stands out by 3% of the highest. An initial-state shift is the depth of r²SCAN's 1s level with no hole, less the mean in the perfect cell. For that, the levels of the half of the atoms that lie furthest from the defect are aligned with the perfect cell's. The O is the hydroxyl's, or at a vacancy the one within 4 Å whose level the vacancy changes most, up or down. It's compared with the O at the same site of the perfect film. A film's spectrum would be the mean over all its O. The initial-state shifts aren't corrected for the charged defect's periodic images or background. In, Ga and Zn count as bonded to O within 2.65, 2.35 and 2.5 Å, and to H within 2.45, 2.2 and 2.25, and H to O within 1.3.", "film's_making": "The film is modelled by 8 cubic, periodic and stoichiometric cells of 168 atoms, with no surface and no hydrogen of their own. A learned potential cooled each from a melt, at 10 K/ps from 1,900 to 700 K, at no pressure. r²SCAN relaxed the cells to zero pressure, though a cube keeps a shear stress of about 1 GPa, and aged them: it put a vacancy (neutral, and +2) or a proton at each O, or a hydride beside each metal atom, relaxed, undid that and relaxed again, and kept any form that was over 0.04 eV lower with no O–O or metal–metal bond. A wider search can still find lower ones. A sputtered or ALD film isn't made so, and its structure may differ.", "known_errors": "At three sites in r²SCAN with a whole hole, a 3×3×3 mesh in place of the four k-points changed the cross-section by 1% on average, and moved the edge and peaks by at most 0.1 eV, though a faint peak can come or go. No larger cell was tried, and no second code has repeated a spectrum.", "lab_check": "Six measured peaks of crystalline β-Ga₂O₃, In₂O₃ and Mg(OH)₂ were compared with our nearest ones. On the scale that we had fixed beforehand, from the highest peaks of ZnO and MgO, r²SCAN's with a whole hole were 1.0 eV off on average, or 30% of the peaks' spacing, which misses our bar of 15%. That matched different peaks of MgO, so after seeing the spectra we set the scale here on ZnO alone. On it the miss is 0.5 eV (15%) with a whole hole in either functional, which is no fresh test. Half a hole does as well on the oxides, but gives no separate first peak in the hydroxide. The heights weren't checked, and we found no measured spectrum of a film like these or of a defect.", "series": "O K edges: oxygen vacancies in amorphous In–Ga–Zn oxide (In:Ga:Zn = 3:1:1)", "cell": {"name": "cell 7, site 115, from a later search", "atoms_with_no_defect": "In42 Ga14 Zn14 O98", "side_Å": 12.91, "film's_density_g/cm³": 6.27}, "charge": "+2", "metals_about_the_vacant_site_in_the_perfect_film": "In2Ga", "atoms_within_4_Å_of_the_defect_or_described_below,_by_their_numbers_in_this_cell,_xyz_in_Å": "the vacant site: 0.00 0.00 0.00; O 135: 1.30 -0.62 1.35; Ga 54: -1.11 1.66 -0.69; In 38: 2.05 0.91 0.15; In 18: -1.06 -1.70 -1.04; O 104: -1.54 0.19 -1.71; O 142: -1.32 1.60 1.14; O 122: 0.66 2.17 -0.83; O 145: -2.35 -1.59 0.72; O 159: -0.07 -3.17 0.16; In 5: -2.52 0.14 1.94; O 148: 2.95 -0.30 -1.42; O 131: 0.25 -1.90 -2.71; Zn 61: 0.00 2.54 2.15; O 133: 1.85 2.10 1.94; In 4: 1.75 -2.84 1.09; O 129: 0.78 1.00 -3.32; In 34: 1.73 0.19 3.24; O 144: -1.42 -1.04 3.26; In 17: 1.96 -0.68 -3.14; In 29: -1.16 -2.89 2.15; Ga 52: 1.12 2.64 -2.59; O 102: -2.27 2.88 -1.39", "about_this_form": ["The film doesn't go back once this defect is undone, so its changes include a lasting rearrangement."], "O": "atom 122", "is": "the most changed O within 4 Å", "neighbours_(and_how_many_O_each_metal_has)": "Ga at 1.85 Å (4 O), Ga at 1.87 Å (4 O), In at 2.12 Å (5 O)", "from_the_defect_Å": 2.42, "in_the_perfect_film": "Ga at 1.82 Å (4 O), Ga at 1.89 Å (5 O), In at 2.25 Å (6 O)", "moved_from_there_Å": 0.23, "initial-state_shift_in_r²SCAN_eV": 0.39, "of_which_the_change_from_the_perfect_film_eV": 0.73, "absorption_in_the_perfect_film": {"cross-section_in_Mb_at_every_0.5_eV_from_528_eV": {"r²SCAN, whole hole": "0.00 0.00 0.00 0.00 0.01 0.02 0.06 0.12 0.21 0.35 0.56 0.78 1.02 1.06 0.86 0.73 0.76 0.78 0.70 0.68 0.73 0.74 0.70 0.70 0.72 0.71 0.64 0.56 0.52 0.46 0.38 0.33 0.30 0.29 0.29 0.30 0.31 0.32 0.33 0.34 0.32", "r²SCAN, half a hole": "0.00 0.00 0.00 0.01 0.02 0.05 0.08 0.14 0.22 0.33 0.44 0.64 0.93 1.06 0.92 0.78 0.79 0.83 0.83 0.87 0.89 0.84 0.83 0.89 0.97 0.94 0.82 0.74 0.67 0.57 0.48 0.43 0.40 0.37 0.37 0.37 0.37 0.37 0.38 0.36 0.35", "LAK, whole hole": "0.00 0.00 0.00 0.00 0.01 0.02 0.06 0.12 0.21 0.36 0.56 0.77 1.03 1.06 0.82 0.69 0.73 0.74 0.65 0.63 0.71 0.74 0.70 0.70 0.71 0.68 0.62 0.55 0.50 0.43 0.36 0.32 0.30 0.28 0.28 0.29 0.30 0.31 0.33 0.34 0.32"}, "peaks_in_eV_(and_Mb)": {"r²SCAN, whole hole": "534.3 (1.08), 536.3 (0.79), 538.3 (0.75)", "r²SCAN, half a hole": "534.4 (1.06), 537.9 (0.89), 540.2 (0.98)", "LAK, whole hole": "534.3 (1.09), 536.3 (0.75), 538.4 (0.74)"}, "edge_eV": {"r²SCAN, whole hole": 532.18, "r²SCAN, half a hole": 532.14, "LAK, whole hole": 532.16}, "mean_energy_eV": {"r²SCAN, whole hole": 538.61, "r²SCAN, half a hole": 538.96, "LAK, whole hole": 538.59}}, "absorption_with_the_defect": {"cross-section_in_Mb_at_every_0.5_eV_from_528_eV": {"r²SCAN, whole hole": "0.00 0.00 0.00 0.00 0.00 0.00 0.02 0.07 0.15 0.27 0.43 0.66 0.82 0.93 1.08 1.12 1.08 1.01 0.92 0.79 0.71 0.68 0.69 0.63 0.58 0.56 0.49 0.42 0.41 0.43 0.40 0.35 0.32 0.30 0.29 0.29 0.28 0.29 0.30 0.32 0.33", "r²SCAN, half a hole": "0.00 0.00 0.00 0.00 0.00 0.02 0.05 0.10 0.17 0.28 0.40 0.51 0.61 0.81 0.96 1.00 1.07 1.15 1.21 1.14 1.02 0.94 0.86 0.81 0.82 0.73 0.61 0.56 0.57 0.54 0.48 0.44 0.40 0.38 0.36 0.34 0.34 0.33 0.35 0.37 0.36", "LAK, whole hole": "0.00 0.00 0.00 0.00 0.00 0.01 0.03 0.08 0.16 0.28 0.45 0.67 0.80 0.92 1.07 1.09 1.03 0.97 0.89 0.76 0.68 0.65 0.66 0.61 0.57 0.55 0.47 0.40 0.40 0.41 0.39 0.34 0.31 0.30 0.29 0.28 0.28 0.28 0.29 0.31 0.33"}, "peaks_in_eV_(and_Mb)": {"r²SCAN, whole hole": "535.4 (1.12)", "r²SCAN, half a hole": "536.9 (1.21)", "LAK, whole hole": "535.3 (1.10)"}, "edge_eV": {"r²SCAN, whole hole": 532.43, "r²SCAN, half a hole": 532.38, "LAK, whole hole": 532.38}, "mean_energy_eV": {"r²SCAN, whole hole": 538.52, "r²SCAN, half a hole": 538.92, "LAK, whole hole": 538.48}}, "change_from_the_perfect_film_eV": {"edge": {"r²SCAN, whole hole": 0.25, "r²SCAN, half a hole": 0.24, "LAK, whole hole": 0.22}, "mean energy": {"r²SCAN, whole hole": -0.09, "r²SCAN, half a hole": -0.04, "LAK, whole hole": -0.11}}, "run_times": ["r²SCAN ground state, with core levels and field gradients, in VASP, 2 runs (167 to 168 atoms): 625 to 675 s each on 16 vCPUs (AMD EPYC, Intel Xeon).", "r²SCAN single point with a core hole, and its absorption at that density, in VASP, 2 runs (167 to 168 atoms): 2,400 to 2,754 s each on 16 vCPUs (AMD EPYC).", "r²SCAN single point with half a core hole, and its absorption at that density, in VASP, 2 runs (167 to 168 atoms): 1,917 to 2,320 s each on 16 vCPUs (AMD EPYC, Intel Xeon).", "LAK single point with a core hole, and its absorption at that density, in VASP, 2 runs (167 to 168 atoms): 2,737 to 3,234 s each on 16 vCPUs (AMD EPYC).", "LAK ground state, with core levels and field gradients, in VASP, 2 runs (167 to 168 atoms): 808 to 1,439 s each on 16 vCPUs (AMD EPYC)."]}